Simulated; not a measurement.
{"formula": "Co3NiN", "space_group": "Pm-3m", "property": "Bader charges", "method": {"name": "r²SCAN, with Bader's analysis of the density", "program": "our DFT code", "known_error": "In our tests on over 100 crystals, our DFT code's and VASP's mean charges of an element differed by 0.01 e in the median, and by about 0.3 e at most, in perchlorates, where our DFT code's match a calculation with all the electrons."}, "notes": ["A Bader charge is not an oxidation state: in a salt it's usually smaller, and in an alloy it also counts how the atoms share the space.", "Our own script averages the atoms' charges, and gives any maximum of the density on a bond between two like atoms of a non-metal or metalloid to those atoms.", "Electrons between the atoms, as in an electride, count as an atom's unless the density has a maximum there.", "The remaining notes are on the crystal's structure and ground state.", "r²SCAN can give a metal moments that are too large, or that the real one lacks, and can choose the wrong order."], "values": {"mean_charges_e": {"Co": 0.51, "Ni": -0.11, "N": -1.41}, "mean_basin_volumes_Å3": {"Co": 10.2, "Ni": 12.5, "N": 7.7}}, "structure": {"cell": {"a": 3.702}, "sites": [["Co", "3c", 0, 0.5, 0.5], ["Ni", "1a", 0, 0, 0], ["N", "1b", 0.5, 0.5, 0.5]], "relaxed_in": "r²SCAN", "starting_structure": "a calculated one from the Alexandria database"}, "ground_state": {"method": "r²SCAN", "program": "our DFT code", "energy_above_hull_meV_per_atom": 97, "magnetic_order": "ferromagnetic"}, "run_times": {"this_property": ["Our DFT code, r²SCAN single point with Bader charges (5 atoms, 13×13×13 k-mesh, spin-polarised): 31 s on 4 vCPUs (Intel Xeon)."]}}